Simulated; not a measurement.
{"formula": "CsTl2Bi2Cl9", "space_group": "P-3m1", "property": "band gap", "method": {"name": "HSE06, without phonons or spin–orbit coupling, but for the values that name the coupling", "program": "dft", "known_error": "In our tests on ten halides of Tl or Pb, HSE06 without spin–orbit coupling missed the measured gap by 0.3 eV on average, either way."}, "notes": ["HSE06's band edges were sought on its k-mesh, at points where the ground state's bands lie at or near their edges, and where its own levels pointed to a narrower gap. So a place that symmetry doesn't fix is usually taken from those bands, and is only rough.", "The change that spin–orbit coupling makes to the gap is from HSE06 made self-consistent with it.", "In our tests on five halides of Tl or Pb, HSE06's gap with the coupling was 0.4 to 1.0 eV narrower than the measured one.", "Coordinates of k are in the reciprocal axes of the conventional cell."], "values": {"band_gap_eV": 3.69, "gap_type": "indirect", "valence_top_at": "Γ", "conduction_bottom_at": "near k = (0, 0.17, 0.42)", "least_direct_gap_eV": 3.78, "least_direct_gap_at": "Γ", "band_gap_with_spin_orbit_eV": 2.53, "least_direct_gap_with_spin_orbit_eV": 2.72}, "structure": {"cell": {"a": 7.408, "c": 9.318}, "sites": [["Cs", "1a", 0, 0, 0], ["Tl", "2d", "1/3", "2/3", 0.3797], ["Bi", "2d", "1/3", "2/3", 0.8083], ["Cl", "3e", 0.5, 0, 0], ["Cl", "6i", 0.1664, 0.8336, 0.6514]], "relaxed_in": "r²SCAN+rVV10", "starting_structure": "a calculated one, made by putting other elements into a structure from the Materials Project or the Crystallography Open Database and relaxing it with the learned potential PET-OMat"}, "ground_state": {"method": "r²SCAN+rVV10", "program": "dft", "energy_above_hull_meV_per_atom": 44, "band_gap_eV": 3.25, "band_gap_with_spin_orbit_eV": 2.12, "magnetic_order": "none"}, "notes_on_the_results": {"notes": ["The remaining notes are on the crystal's structure and ground state.", "The crystal's relaxation began in space group P321 with 14 atoms in the primitive cell, and ended within 0.03 Å of the higher symmetry of space group P-3m1."]}, "run_times": {"this_property": ["HSE06 single point with band energies, 2 runs (14 atoms, 18 k-points): 17 s (bands at 1 k-point) and 36 s (bands at 3 k-points) on 16 vCPUs (Intel Xeon).", "HSE06+SOC single point with band energies (14 atoms, 18 k-points, bands at 1 k-point): 2.1 min on 32 vCPUs (Intel Xeon).", "Together these used 82 vCPU-minutes."]}}